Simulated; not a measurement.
{"formula": "GePSe", "space_group": "Pnna", "property": "relaxed structure and formation energy", "method": {"name": "r²SCAN+rVV10", "program": "dft", "known_error": "On layered crystals in our tests, it missed measured formation enthalpies by 0.08 eV per atom and volumes by 1.9% on average. Its competing phases and elements may have used any of our builds. Put on one zero, their energies agreed within 0.13 meV per atom in nine of ten, but about one magnetic run in fifty ended in another state."}, "notes": ["A learned potential took the relaxation's first steps, and DFT finished it. No distortion of lower symmetry was looked for, except any that an order of spins or orbitals brings, so the crystal may be unstable against one.", "The hull is built from a list of measured and predicted phases of these elements, in the same method. Most of those were relaxed by a learned potential and then loosely by DFT, which in a few left the potential's cell as it was.", "A label such as Ge1 counts that element's sites, in the structure's order.", "Our list of phases has no other structure of this formula, so none was compared.", "The gap in r²SCAN+rVV10 is typically 20 to 30% too narrow, by our tests."], "values": {"formation_energy_eV_per_atom": -0.17, "energy_above_hull_meV_per_atom": 0, "cohesive_energy_eV_per_atom": 3.61, "band_gap_eV": 1.69, "gap_is_direct": false, "least_direct_gap_eV": 1.85, "density_g_per_cm3": 4.14, "volume_Å3_per_atom": 24.39, "magnetic_order": "none", "dimensions_of_bonding": 2, "is_polar": false, "nearest_neighbours_Å": {"P–P": 2.22, "Ge–P": 2.35, "Ge–Se": 2.35}, "neighbours": {"Ge1": "2 Se at 2.35 Å and 2 P at 2.38 Å [GeSe₂P₂ tetrahedron, angles 101 to 116°]", "Ge2": "2 P at 2.35 Å and 2 Se at 2.38 Å [GeP₂Se₂, with angles of 97, 107, 112 and 130°]", "P": "1 P at 2.22 Å and 2 Ge at 2.35 and 2.38 Å", "Se": "2 Ge at 2.35 and 2.38 Å (91° apart)"}, "shortest_distances_of_other_pairs_Å": {"Ge–Ge": 3.38}, "lowest_mixture_of_other_formulas": [{"formula": "GeSe", "space_group": "R-3m", "share_of_atoms": 0.667, "formation_energy_eV_per_atom": -0.242, "structure_is_from": "Alexandria"}, {"formula": "P", "share_of_atoms": 0.333}], "energy_above_that_mixture_meV_per_atom": -9}, "structure": {"cell": {"a": 4.96, "b": 9.888, "c": 11.934}, "sites": [["Ge", "4c", 0.25, 0, 0.229], ["Ge", "4d", 0.7133, 0.25, 0.25], ["P", "8e", 0.0863, 0.5764, 0.856], ["Se", "8e", 0.0733, 0.6644, 0.393]], "relaxed_in": "r²SCAN+rVV10", "before_relaxation": {"source": "a guess, made by putting other elements into another crystal's structure, and relaxing or resizing it with learned potentials", "space_group": "Pnna", "cell": {"a": 4.977, "b": 10.02, "c": 12.279}, "sites": [["Ge", "4c", 0.25, 0, 0.2265], ["Ge", "4d", 0.7064, 0.25, 0.25], ["P", "8e", 0.0881, 0.5756, 0.8485], ["Se", "8e", 0.0744, 0.6641, 0.3904]]}}, "notes_on_the_results": {"notes": ["Through its 2 P and 2 Se, each Ge shares corners with 4 Ge (Ge–Se/P–Ge 91 to 101°).", "The strongest bonds, judged by their lengths, form layers, and the shortest contact between those is Se–Se at 3.56 Å.", "The formation energy is relative to diamond Ge, black P (measured enthalpies usually start from red P or else from white P, which lies higher) and trigonal Se.", "The GeSe in the mixture lies 29 meV per atom below a measured form, which is in space group Pnma (COD 1528768).", "The relaxed crystal is itself among the listed phases, one built by analogy with a form of GeAsSe.", "No moments survive from a start with parallel spins.", "The band gap is indirect, from a point near k = (0.29, 0, 0) to Γ. The least direct gap lies at a point near k = (0.28, 0, 0). Here k is in the reciprocal axes of the conventional cell."]}, "run_times": {"relaxation_and_ground_state": ["The learned potential PET-MAD, first guess at the structure, which DFT may not use (24 atoms): 10 s on 4 vCPUs (Intel Xeon).", "r²SCAN+rVV10 single point (24 atoms, 16 k-points, spin-polarised): 37 s on 4 vCPUs (AMD EPYC).", "r²SCAN+rVV10 relaxation, 2 runs (24 atoms): 16 s (16 k-points, 8 steps) and 16 s (72 k-points, 2 steps) on 16 vCPUs.", "r²SCAN+rVV10 single point with band energies, 3 runs (24 atoms, 16 k-points): from 9 s (bands at 12 k-points) to 44 s (bands at 59 k-points) on 16 vCPUs (AMD EPYC), summing to 62 s.", "Together these used 28 vCPU-minutes."]}}